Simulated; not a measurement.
{"formula": "LaCe2UO8", "space_group": "Pmmm", "property": "band gap", "method": {"name": "HSE06, without phonons or spin–orbit coupling", "program": "dft", "known_error": "We have no test on such magnets, and in our tests on four magnetic dioxides of actinides HSE06 missed the measured gap by 0.3 eV on average."}, "notes": ["Whether the gap is direct is judged in the zone of the magnetic cell, which is twice as large as the crystal's primitive cell and folds its bands.", "Spin–orbit coupling, which is left out, splits a partly filled f shell, and may change this gap markedly.", "The remaining notes are on the crystal's structure and ground state.", "The ground state's moments on uranium are the spins alone, without the orbital moments that spin–orbit coupling brings. The real moments on uranium, and their order, may be quite different, or they may vanish.", "r²SCAN+U can choose the wrong magnetic order, or give one to a crystal that really has none."], "caution": "Some of these results are doubtful; see the notes after them.", "values": {"band_gap_eV": 2.18, "gap_type": "indirect", "least_direct_gap_eV": 2.26, "band_gap_with_spin_orbit_eV": null, "sizes_of_the_largest_moments_within_atomic_spheres_μB": {"U": 0.88}}, "structure": {"cell": {"a": 3.989, "b": 5.463, "c": 7.564}, "sites": [["La", "1a", 0, 0, 0], ["Ce", "2t", 0.5, 0.5, 0.252], ["U", "1c", 0, 0, 0.5], ["O", "2o", 0.5, 0.2649, 0], ["O", "2p", 0.5, 0.2388, 0.5], ["O", "4u", 0, 0.2504, 0.2734]], "relaxed_in": "r²SCAN+U (U = 1 eV on Ce and 1 eV on uranium)", "starting_structure": "a calculated one from the Alexandria database"}, "ground_state": {"method": "r²SCAN+U", "program": "dft", "energy_above_hull_meV_per_atom": 22, "band_gap_eV": 0.81, "band_gap_with_spin_orbit_eV": 0.63, "magnetic_order": "antiferromagnetic"}, "notes_on_the_results": {"notes": ["HSE06's state is the lower of two that were found with the d or f orbitals filled differently, by 1 meV per atom.", "HSE06 with spin–orbit coupling isn't set up here for magnets. The change that the coupling makes in r²SCAN+U would leave a gap of 1.99 eV, but what it does to this partly filled shell there needn't hold in HSE06."]}, "run_times": {"this_property": ["HSE06 single point with band energies, 2 runs (24 atoms, 3×3×3 k-mesh, bands at 5 k-points, spin-polarised): 4.8 to 25 min each on 16 vCPUs.", "PBEsol+U single point, 2 runs (24 atoms, 8 k-points, spin-polarised): 30 to 34 s each on 4 vCPUs (Intel Xeon).", "PBEsol+U search for the lowest filling of the orbitals (24 atoms, 8 k-points, spin-polarised, light settings): 3.8 min on 4 vCPUs (Intel Xeon).", "Together these used 8.3 vCPU-hours."]}}